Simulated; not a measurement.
{"formula": "CrMnB4", "space_group": "Immm", "property": "plasma frequency and Fermi velocity", "method": {"name": "r²SCAN", "program": "The DFT code and BoltzTraP2 26.3.1", "known_error": "In our tests on 28 metals, its plasma frequencies missed the measured ones by 13% in the median and were mostly too high, most of all in the magnets Fe and FeSn, at 1.7 and 2.6 times the measured."}, "notes": ["BoltzTraP2 interpolated the bands from 360 irreducible k-points. The sums over the Fermi surface are at 300 K, without spin–orbit coupling. The plasma frequency is Drude's, unscreened. All electrons are taken to have one mean free path λ, which isn't calculated. Correlations that make electrons heavier are left out.", "These are the figures of the magnetic order that is given, and can change much with that order.", "The remaining notes are on the crystal's structure and ground state.", "r²SCAN puts the magnetic metals Cr, Fe and Co too low in energy beside many of their compounds, so one that has been made can seem unstable, most of all where that element is among its competing phases.", "r²SCAN can give a metal moments that are too large, or that the real one lacks, and can choose the wrong order."], "structure": {"cell": {"a": 3.003, "b": 5.218, "c": 6.04}, "sites": [["Cr", "2a", 0, 0, 0], ["Mn", "2c", 0.5, 0.5, 0], ["B", "8l", 0, 0.3334, 0.2513]], "relaxed_in": "r²SCAN", "starting_structure": "a calculated one from the Open Quantum Materials Database"}, "values": {"plasma_frequency_eV": 3.5, "rms_fermi_velocity_1e5_m_per_s": 3.65, "resistivity_times_mean_free_path_1e-16_ohm_m2": 15.9, "lowest_plasma_frequency_eV": 3.35, "highest_plasma_frequency_eV": 3.65, "resistivity_times_mean_free_path_along_best_axis_1e-16_ohm_m2": 15.1, "resistivity_times_mean_free_path_along_worst_axis_1e-16_ohm_m2": 16.4}, "ground_state": {"method": "r²SCAN", "program": "dft", "energy_above_hull_meV_per_atom": 9, "magnetic_order": "antiferromagnetic"}, "notes_on_the_results": {"notes": ["The plasma frequency is 3.65 eV along c, 3.48 along b and 3.35 along a, with a root mean square of 3.50. On their own k-mesh, these sums have 0.28 states per eV and atom at the Fermi level.", "The resistivity times λ is 15.1 × 10⁻¹⁶ Ω m² along c, 16.3 along b and 16.4 along a, with a harmonic mean of 15.9."]}, "run_times": {"this_property": ["r²SCAN single point with band energies, 3 runs (12 atoms, 896 k-points, spin-polarised): from 15 s (bands at 360 k-points) to 24 s (bands at 320 k-points) on 16 vCPUs (Intel Xeon), summing to 55 s.", "BoltzTraP2, band interpolation and Boltzmann transport, 2 runs (12 atoms, 10 bands): 4 s (140 irreducible k-points) and 5 s (360 irreducible k-points) on 4 vCPUs (AMD EPYC).", "Together these used 15 vCPU-minutes."]}}